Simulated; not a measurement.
{"formula": "La6GaSb2", "space_group": "P-62m", "property": "a calculation that gave no result", "of": {"calculation": "magnetocrystalline anisotropy", "settings": {"functional": "r2SCAN", "self-consistent": false}}, "method": {"name": "magnetocrystalline anisotropy, for the crystal as relaxed in r²SCAN+rVV10", "program": "dft"}, "notes": ["The remaining notes are on the crystal's structure and ground state.", "r²SCAN+rVV10 can give a metal moments that are too large, or that the real one lacks, and can choose the wrong order."], "structure": {"cell": {"a": 8.661, "c": 4.552}, "sites": [["La", "3f", 0.4118, 0, 0], ["La", "3g", 0.7544, 0, 0.5], ["Ga", "1a", 0, 0, 0], ["Sb", "2d", "1/3", "2/3", 0.5]], "relaxed_in": "r²SCAN+rVV10", "starting_structure": "a calculated one from the Alexandria database"}, "ground_state": {"method": "r²SCAN+rVV10", "program": "dft", "energy_above_hull_meV_per_atom": 1, "magnetic_order": "ferromagnetic"}, "notes_on_the_results": {"notes": ["The anisotropy is not settled, since the spins' response to spin–orbit coupling could not be solved."]}, "run_times": {"this_calculation": ["r²SCAN single point with force-theorem magnetic anisotropy, stopped by an error, 2 runs (9 atoms, 200 k-points, spin-polarised): 1.7 to 2.4 min each on 16 vCPUs (AMD EPYC)."]}}